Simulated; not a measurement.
{"material": "amorphous Ga₀.₆Si₀.₄O₁.₂₄N₀.₃₁ on 4H-SiC", "family": "amorphous insulators on GaN and silicon carbide", "design": {"channel": "4H-SiC", "host": "Ga", "guest": "Si", "share": 0.4, "nitrogen": 0.2}, "what": "one cell of amorphous Ga₀.₆Si₀.₄O₁.₂₄N₀.₃₁", "formula": "Ga29N15O59Si19", "method": "Quenched from the melt with the learned potential PET-MAD, which also gave the vibrations, and relaxed with its cell in r²SCAN (our DFT code). The gap with vibrations is from one snapshot, so its difference from the gap at rest is noisy. A gap is at Γ. It passes over one filled level for every 20 anions, and up to as many empty ones that are spread over fewer than ten atoms. The optical permittivity is from r²SCAN in VASP.", "check_against_measurements": {"summary": "Barriers for holes were compared with 18 photoemission values from three groups, mostly of simple oxides on GaN. A change of insulator within one group's values was 0.63 eV off, against 1.03 eV for predicting no change, but among the metal oxides alone it was hardly better than predicting no change. Barriers for electrons failed the same check (1.6 eV off, no better than no change), and oxynitrides, the interface's own dipole and the other properties are unchecked.", "properties": {"barrier for holes": {"bar": "missed, with an error in a change of 0.63 eV, where 0.5 was allowed and predicting no change gives 1.03", "least_change_taken_as_resolved": "0.65 eV"}}, "failed": {"barrier for electrons": "an error in a change of 1.63 eV, against a bar of 0.50 and 1.60 for predicting no change"}}, "known_limit": "Against 12 measured cases on GaN and SiC, ten of this method's conduction edges were within about 0.8 eV, as often high as low. MgO's was about 3 eV too low, and that of an oxide of Al and Ti 1.5 eV too high. So a change in the barrier for electrons between insulators was no better than predicting none.", "caveats": ["By our own rule, a cell is partly crystallised if its cations' strongest Bragg peak is over half a perfect crystal's. Glassy ones have 0.15 to 0.4 of it, and some lie between.", "The hybrid's gaps of these glasses can miss those of real films by about 2 eV either way. Silica's is 9.9 eV against a measured 8.9 (Afanas'ev and Stesmans, 2000), and MgO's barriers on GaN are 2.3 eV for holes and 0.1 for electrons, against a measured 1.2 and 2.8 (Supardan and colleagues, 2019)."], "quench_ps": 14.1, "partly_crystallised": false, "density_g_cm3": 3.495, "optical_permittivity_zz": 2.905, "gap_ev": {"r2scan": 2.589, "hse06": 3.676, "dielectric_dependent_pbe0": 5.322, "dielectric_dependent_pbe0_with_vibrations": 5.486}, "cations": {"Ga": {"anions_around": 4.0, "median_bond_angstrom": 1.893}, "Si": {"anions_around": 4.0, "median_bond_angstrom": 1.632}}, "largest_force_left_ev_angstrom": 0.013, "structure_from_learned_potential": {"lattice_angstrom": [[12.12, 0.0, 0.0], [0.0, 12.12, 0.0], [0.0, 0.0, 12.12]], "sites_fractional": [["Ga", 0.9344, 0.4488, 0.0694], ["Ga", 0.0095, 0.7069, 0.1264], ["O", 0.4994, 0.536, 0.7911], ["Ga", 0.9562, 0.5619, 0.5094], ["N", 0.0377, 0.5639, 0.0199], ["O", 0.3169, 0.2339, 0.5853], ["O", 0.5839, 0.7226, 0.1757], ["Si", 0.7955, 0.9346, 0.3607], ["Si", 0.2313, 0.9, 0.5788], ["O", 0.2828, 0.0225, 0.5662], ["Ga", 0.5378, 0.2279, 0.989], ["O", 0.7358, 0.0608, 0.879], ["Ga", 0.375, 0.7081, 0.6979], ["N", 0.4704, 0.2898, 0.8504], ["N", 0.581, 0.1614, 0.6894], ["N", 0.7425, 0.1862, 0.5537], ["Ga", 0.9254, 0.7887, 0.751], ["Si", 0.117, 0.6374, 0.6781], ["N", 0.0652, 0.8586, 0.1255], ["Si", 0.5666, 0.6819, 0.5081], ["O", 0.285, 0.8516, 0.6996], ["O", 0.8699, 0.5055, 0.6134], ["O", 0.2056, 0.6207, 0.3862], ["O", 0.421, 0.6252, 0.2793], ["Si", 0.4809, 0.1596, 0.783], ["Si", 0.007, 0.3274, 0.4502], ["O", 0.1442, 0.13, 0.6967], ["O", 0.6802, 0.938, 0.6815], ["Ga", 0.3418, 0.0502, 0.9347], ["O", 0.6499, 0.3066, 0.0461], ["O", 0.56, 0.75, 0.3934], ["Ga", 0.5623, 0.4028, 0.7822], ["Ga", 0.9846, 0.2343, 0.2515], ["O", 0.0937, 0.0473, 0.0466], ["O", 0.2627, 0.4327, 0.9646], ["Ga", 0.3411, 0.3131, 0.9452], ["O", 0.8798, 0.9876, 0.0841], ["O", 0.2735, 0.8219, 0.4833], ["Ga", 0.9636, 0.4114, 0.6815], ["Si", 0.5187, 0.6392, 0.8738], ["O", 0.8789, 0.6679, 0.8467], ["O", 0.941, 0.1329, 0.9132], ["O", 0.5985, 0.3749, 0.6346], ["Ga", 0.6191, 0.9823, 0.9435], ["O", 0.4411, 0.6817, 0.5602], ["Ga", 0.1961, 0.9242, 0.0653], ["O", 0.2583, 0.6291, 0.1107], ["Si", 0.8368, 0.1473, 0.4587], ["O", 0.7219, 0.906, 0.4697], ["O", 0.3564, 0.8151, 0.0594], ["N", 0.0742, 0.7384, 0.78], ["N", 0.1793, 0.4622, 0.2266], ["O", 0.9407, 0.0778, 0.5195], ["Ga", 0.8543, 0.8675, 0.0035], ["O", 0.4312, 0.8526, 0.2555], ["Ga", 0.6548, 0.8471, 0.1441], ["O", 0.2596, 0.1807, 0.9295], ["O", 0.8777, 0.0841, 0.7202], ["O", 0.6076, 0.5578, 0.485], ["Ga", 0.5233, 0.4406, 0.5064], ["Ga", 0.7174, 0.0814, 0.6713], ["Ga", 0.1402, 0.1891, 0.0218], ["O", 0.5433, 0.2708, 0.4722], ["Ga", 0.1793, 0.4971, 0.0667], ["O", 0.3593, 0.1062, 0.7529], ["Si", 0.0393, 0.4849, 0.2733], ["Ga", 0.2021, 0.8199, 0.824], ["O", 0.8975, 0.254, 0.394], ["O", 0.9984, 0.608, 0.2394], ["O", 0.0623, 0.5264, 0.7467], ["O", 0.2355, 0.9389, 0.914], ["N", 0.015, 0.3027, 0.584], ["O", 0.7851, 0.4999, 0.0309], ["O", 0.9976, 0.0878, 0.2307], ["N", 0.3289, 0.0164, 0.1089], ["O", 0.904, 0.9137, 0.8635], ["N", 0.007, 0.4617, 0.4085], ["O", 0.6432, 0.655, 0.9128], ["O", 0.2492, 0.7033, 0.9103], ["O", 0.8631, 0.728, 0.0614], ["Si", 0.3311, 0.6897, 0.0136], ["Ga", 0.2779, 0.6718, 0.5016], ["N", 0.34, 0.2331, 0.3155], ["Si", 0.2689, 0.1281, 0.6467], ["Si", 0.6174, 0.2467, 0.5821], ["Si", 0.9471, 0.2659, 0.9067], ["O", 0.0984, 0.909, 0.5915], ["O", 0.0476, 0.6624, 0.5663], ["Si", 0.7331, 0.3824, 0.9758], ["Si", 0.0018, 0.9946, 0.1346], ["O", 0.5422, 0.9478, 0.0944], ["O", 0.6523, 0.7416, 0.5918], ["O", 0.0955, 0.2689, 0.3628], ["O", 0.6958, 0.4038, 0.8533], ["O", 0.0575, 0.302, 0.97], ["O", 0.3843, 0.4257, 0.4657], ["O", 0.9266, 0.3157, 0.7893], ["O", 0.7478, 0.89, 0.2472], ["O", 0.4426, 0.6245, 0.9858], ["Ga", 0.0257, 0.6142, 0.8735], ["Ga", 0.2799, 0.5829, 0.2671], ["O", 0.7929, 0.0708, 0.3592], ["N", 0.9695, 0.3811, 0.1992], ["Si", 0.865, 0.045, 0.8473], ["N", 0.8669, 0.8308, 0.6199], ["Ga", 0.3383, 0.1604, 0.1822], ["O", 0.8547, 0.32, 0.991], ["Ga", 0.9653, 0.9074, 0.5252], ["Ga", 0.2203, 0.319, 0.2785], ["Si", 0.4188, 0.9091, 0.1359], ["Ga", 0.3832, 0.2726, 0.4548], ["N", 0.5031, 0.0812, 0.9085], ["N", 0.2509, 0.6295, 0.6503], ["O", 0.9199, 0.8895, 0.3829], ["O", 0.4687, 0.7449, 0.8071], ["O", 0.1949, 0.2263, 0.1546], ["Ga", 0.0082, 0.1571, 0.6378], ["Si", 0.4974, 0.7322, 0.2773], ["O", 0.4157, 0.2491, 0.0743], ["Si", 0.7301, 0.851, 0.5923], ["Ga", 0.7791, 0.6389, 0.9594], ["O", 0.7011, 0.8651, 0.9951]]}, "structure_after_r2scan": {"lattice_angstrom": [[12.066, -0.054, -0.066], [-0.054, 11.715, 0.235], [-0.066, 0.235, 12.474]], "sites_fractional": [["Ga", 0.9652, 0.4379, 0.0657], ["Ga", 0.0092, 0.7063, 0.1209], ["O", 0.5021, 0.5504, 0.7832], ["Ga", 0.9793, 0.5709, 0.5097], ["N", 0.0552, 0.5714, 0.0286], ["O", 0.3133, 0.2579, 0.5834], ["O", 0.5864, 0.7268, 0.1886], ["Si", 0.7999, 0.9352, 0.3615], ["Si", 0.2314, 0.9192, 0.5841], ["O", 0.2807, 0.0478, 0.5597], ["Ga", 0.5296, 0.2292, 0.9917], ["O", 0.7333, 0.049, 0.8602], ["Ga", 0.4057, 0.6711, 0.709], ["N", 0.4631, 0.298, 0.8527], ["N", 0.5747, 0.1633, 0.6977], ["N", 0.7296, 0.1864, 0.5563], ["Ga", 0.9317, 0.7762, 0.7499], ["Si", 0.1309, 0.6375, 0.6893], ["N", 0.052, 0.8633, 0.124], ["Si", 0.5671, 0.6776, 0.4997], ["O", 0.2806, 0.8833, 0.7029], ["O", 0.8852, 0.5217, 0.6105], ["O", 0.2198, 0.6154, 0.4146], ["O", 0.4274, 0.6065, 0.2819], ["Si", 0.4731, 0.1656, 0.7878], ["Si", 0.0003, 0.3282, 0.4537], ["O", 0.1415, 0.1398, 0.6955], ["O", 0.6775, 0.9268, 0.6685], ["Ga", 0.3315, 0.053, 0.9425], ["O", 0.6331, 0.3217, 0.0456], ["O", 0.542, 0.7583, 0.3943], ["Ga", 0.5583, 0.407, 0.7767], ["Ga", 0.9686, 0.2329, 0.262], ["O", 0.0838, 0.0619, 0.0513], ["O", 0.2396, 0.4224, 0.9859], ["Ga", 0.3358, 0.3215, 0.9461], ["O", 0.8693, 0.9919, 0.0653], ["O", 0.2768, 0.8389, 0.4948], ["Ga", 0.9675, 0.4155, 0.6825], ["Si", 0.5383, 0.6487, 0.8719], ["O", 0.8961, 0.6464, 0.8436], ["O", 0.9531, 0.1215, 0.8908], ["O", 0.582, 0.3816, 0.6307], ["Ga", 0.6152, 0.9859, 0.9429], ["O", 0.4487, 0.6619, 0.5633], ["Ga", 0.1805, 0.9327, 0.0662], ["O", 0.2831, 0.6489, 0.1001], ["Si", 0.8233, 0.1503, 0.4633], ["O", 0.7272, 0.8931, 0.4649], ["O", 0.4034, 0.8255, 0.0291], ["N", 0.0846, 0.7375, 0.7838], ["N", 0.1886, 0.4654, 0.244], ["O", 0.9295, 0.079, 0.5192], ["Ga", 0.842, 0.8616, 0.9994], ["O", 0.4116, 0.8387, 0.2418], ["Ga", 0.6528, 0.8599, 0.1559], ["O", 0.2473, 0.1887, 0.93], ["O", 0.8755, 0.0763, 0.7125], ["O", 0.6064, 0.5534, 0.4621], ["Ga", 0.5158, 0.438, 0.4897], ["Ga", 0.7093, 0.0754, 0.676], ["Ga", 0.133, 0.2092, 0.0235], ["O", 0.5309, 0.2712, 0.4775], ["Ga", 0.2025, 0.5182, 0.0904], ["O", 0.3508, 0.1207, 0.7523], ["Si", 0.0444, 0.4894, 0.2776], ["Ga", 0.214, 0.8254, 0.82], ["O", 0.8849, 0.2622, 0.3982], ["O", 0.0066, 0.6165, 0.2416], ["O", 0.0766, 0.5196, 0.7532], ["O", 0.2246, 0.9395, 0.9212], ["N", 0.0039, 0.303, 0.5852], ["O", 0.8156, 0.4692, 0.0109], ["O", 0.9725, 0.0874, 0.2243], ["N", 0.3208, 0.0126, 0.1049], ["O", 0.8972, 0.8977, 0.8603], ["N", 0.0102, 0.4665, 0.4092], ["O", 0.6652, 0.6536, 0.9031], ["O", 0.2785, 0.7057, 0.8955], ["O", 0.8629, 0.7167, 0.0529], ["Si", 0.3559, 0.6978, 0.0012], ["Ga", 0.2818, 0.687, 0.521], ["N", 0.3288, 0.2154, 0.3163], ["Si", 0.2651, 0.1453, 0.6466], ["Si", 0.607, 0.2483, 0.5876], ["Si", 0.9253, 0.255, 0.9011], ["O", 0.0968, 0.9279, 0.5889], ["O", 0.0705, 0.6686, 0.5745], ["Si", 0.7302, 0.3656, 0.9665], ["Si", 0.9864, 0.9996, 0.1277], ["O", 0.5442, 0.9706, 0.1146], ["O", 0.6571, 0.7259, 0.5835], ["O", 0.0847, 0.2596, 0.3712], ["O", 0.6885, 0.4083, 0.8505], ["O", 0.0187, 0.3076, 0.984], ["O", 0.3785, 0.424, 0.4299], ["O", 0.9179, 0.3322, 0.7963], ["O", 0.7604, 0.8935, 0.247], ["O", 0.4638, 0.6202, 0.9781], ["Ga", 0.0462, 0.6075, 0.8797], ["Ga", 0.3058, 0.5348, 0.3337], ["O", 0.7827, 0.0753, 0.3642], ["N", 0.9761, 0.3829, 0.2043], ["Si", 0.8661, 0.0335, 0.8367], ["N", 0.8711, 0.821, 0.6202], ["Ga", 0.3317, 0.1559, 0.181], ["O", 0.8116, 0.2568, 0.9672], ["Ga", 0.965, 0.9067, 0.5258], ["Ga", 0.2066, 0.3058, 0.281], ["Si", 0.4212, 0.9095, 0.129], ["Ga", 0.3726, 0.2581, 0.4485], ["N", 0.495, 0.0823, 0.9107], ["N", 0.2654, 0.634, 0.6662], ["O", 0.9255, 0.8934, 0.3861], ["O", 0.4894, 0.7566, 0.8014], ["O", 0.1896, 0.2273, 0.1551], ["Ga", 0.0035, 0.1498, 0.6351], ["Si", 0.4899, 0.7264, 0.2777], ["O", 0.4077, 0.2469, 0.073], ["Si", 0.7342, 0.8404, 0.5875], ["Ga", 0.7981, 0.6186, 0.9517], ["O", 0.6879, 0.8663, 0.0059]]}, "run_times": ["r²SCAN and HSE06 on the channel's crystal in our DFT code (8 atoms): 8 s on 16 vCPUs (Intel Xeon).", "melt, quench and vibrations of the glass with PET-MAD, 6 runs (122 atoms): 2,170 to 2,430 s each on 4 vCPUs (AMD EPYC).", "r²SCAN relaxation of the glass in our DFT code, 6 runs (122 atoms): 213 to 1,553 s each on 16 vCPUs (AMD EPYC, Intel Xeon).", "levels of the glass in our DFT code, once with HSE06 and twice with dielectric-dependent PBE0, 6 runs (122 atoms): 435 to 657 s each on 16 vCPUs (AMD EPYC, Intel Xeon).", "melt and quench of the insulator on the channel with PET-MAD, 10 runs (294 atoms): 755 to 1,764 s each on 16 vCPUs (AMD EPYC, Intel Xeon).", "r²SCAN relaxation of the stack in our DFT code, 10 runs (390 atoms): 219 to 410 s each on 16 vCPUs (AMD EPYC, Intel Xeon)."]}